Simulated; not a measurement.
{"formula": "Ti2SnC", "space_group": "P6_3/mmc", "property": "cell", "units": {"volume": "Å³ per atom", "a": "Å", "c": "Å"}, "notes": ["A calculated cell leaves out zero-point and thermal expansion, unless its method names them.", "The starting structure is a calculated one from the Materials Project, with 8 atoms in the primitive cell.", "A method without structure_from relaxed the crystal itself. Its time sums all of its runs on this crystal, with any search of magnetic orders. A method with structure_from starts from that ground state, whose runs its time leaves out, and so does one with relaxed_again_from, which then relaxes the crystal by its own method. Runs on elements and free atoms, which many crystals share, are mostly left out too. Machines differ, so like runs' times can differ severalfold. K-points are counted before symmetry."], "calculated": {"the local density approximation": [{"method": "LDA", "program": "our DFT code", "values": {"volume": 14.17, "a": 3.113, "c": 13.509}, "vCPU_hours": 0.083, "longest_run": "Our DFT code, LDA relaxation (8 atoms, 1,024 k-points, 4 steps): 16 s on 4 vCPUs (AMD EPYC)"}], "GGAs": [{"method": "AM05", "program": "VASP 6.6.1", "values": {"volume": 14.5, "a": 3.134, "c": 13.635}}, {"method": "BLYP", "program": "our DFT code", "values": {"volume": 15.72, "a": 3.227, "c": 13.947}, "vCPU_hours": 0.08, "longest_run": "Our DFT code, BLYP relaxation (8 atoms, 900 k-points, 5 steps): 13 s on 4 vCPUs (Intel Xeon)"}, {"method": "PBE", "program": "our DFT code", "values": {"volume": 15.06, "a": 3.174, "c": 13.806}, "vCPU_hours": 0.082, "longest_run": "Our DFT code, PBE relaxation (8 atoms, 1,024 k-points, 5 steps): 15 s on 4 vCPUs (Intel Xeon)"}, {"method": "PBEsol", "program": "our DFT code", "values": {"volume": 14.54, "a": 3.138, "c": 13.646}, "vCPU_hours": 0.082, "longest_run": "Our DFT code, PBEsol relaxation (8 atoms, 1,024 k-points, 5 steps): 17 s on 4 vCPUs (AMD EPYC)"}, {"method": "revPBE", "program": "our DFT code", "values": {"volume": 15.3, "a": 3.19, "c": 13.888}, "vCPU_hours": 0.09, "longest_run": "Our DFT code, revPBE relaxation (8 atoms, 1,024 k-points, 4 steps): 15 s on 4 vCPUs (Intel Xeon)"}, {"method": "RPBE", "program": "our DFT code", "values": {"volume": 15.4, "a": 3.197, "c": 13.92}, "vCPU_hours": 0.087, "longest_run": "Our DFT code, RPBE relaxation (8 atoms, 1,024 k-points, 4 steps): 16 s on 4 vCPUs (Intel Xeon)"}, {"method": "PBEsol, at 300 K with vibrations, on the crystal relaxed again in that", "program": "Our DFT code; the learned potential PET-OMAD; the learned potential PET-MAD; the learned potential PET-OMat", "relaxed_again_from": "r²SCAN", "calculation": "quasi-harmonic phonons", "notes": ["Learned potentials only chose its wavevectors and screened its stability."], "values": {"volume": 14.69}, "details": {"volume": "and 14.54 without them"}, "vCPU_hours": 2.5, "longest_run": "Our DFT code, PBEsol single point (32 atoms, 60 k-points): 60 s on 16 vCPUs (AMD EPYC)"}], "GGAs with dispersion forces": [{"method": "BEEF-vdW", "program": "VASP 6.6.1", "values": {"volume": 15.07, "a": 3.177, "c": 13.795}}, {"method": "optB86b-vdW", "program": "VASP 6.6.1", "values": {"volume": 14.75, "a": 3.157, "c": 13.671}}, {"method": "optB88-vdW", "program": "VASP 6.6.1", "values": {"volume": 14.98, "a": 3.176, "c": 13.715}}, {"method": "PBE+D3", "program": "our DFT code", "values": {"volume": 14.49, "a": 3.134, "c": 13.628}, "vCPU_hours": 0.076, "longest_run": "Our DFT code, PBE+D3 relaxation (8 atoms, 1,024 k-points, 5 steps): 15 s on 4 vCPUs (Intel Xeon)"}, {"method": "rev-vdW-DF2", "program": "VASP 6.6.1", "values": {"volume": 14.79, "a": 3.16, "c": 13.678}}, {"method": "revPBE+D3", "program": "our DFT code", "values": {"volume": 14.22, "a": 3.114, "c": 13.551}, "vCPU_hours": 0.081, "longest_run": "Our DFT code, revPBE+D3 relaxation (8 atoms, 1,024 k-points, 4 steps): 12 s on 4 vCPUs (Intel Xeon)"}, {"method": "rVV10", "program": "VASP 6.6.1", "values": {"volume": 15.26, "a": 3.195, "c": 13.814}}, {"method": "vdW-DF-cx", "program": "VASP 6.6.1", "values": {"volume": 14.62, "a": 3.147, "c": 13.634}}, {"method": "vdW-DF2", "program": "VASP 6.6.1", "values": {"volume": 16.03, "a": 3.252, "c": 13.998}}, {"method": "vdW-DF3-opt2", "program": "VASP 6.6.1", "values": {"volume": 14.75, "a": 3.158, "c": 13.666}}], "meta-GGAs": [{"method": "LAK", "program": "VASP 6.6.1", "values": {"volume": 15.29, "a": 3.193, "c": 13.85}}, {"method": "MS2", "program": "VASP 6.6.1", "values": {"volume": 14.86, "a": 3.162, "c": 13.732}}, {"method": "OFR2", "program": "VASP 6.6.1", "values": {"volume": 14.7, "a": 3.155, "c": 13.642}}, {"method": "r²SCAN", "program": "our DFT code", "values": {"volume": 14.88, "a": 3.163, "c": 13.737}, "vCPU_hours": 0.13, "longest_run": "Our DFT code, r²SCAN relaxation (8 atoms, 432 k-points, 7 steps): 38 s on 4 vCPUs (AMD EPYC 7R43)"}, {"method": "r²SCAN", "program": "VASP 6.6.1", "values": {"volume": 14.9, "a": 3.167, "c": 13.723}}, {"method": "r²SCAN+D3", "program": "our DFT code", "values": {"volume": 14.63, "a": 3.145, "c": 13.66}, "vCPU_hours": 0.1, "longest_run": "Our DFT code, r²SCAN+D3 single point with band energies (8 atoms, 441 k-points, bands at 164 k-points): 14 s on 4 vCPUs (Intel Xeon)"}, {"method": "r²SCAN+D4", "program": "our DFT code", "values": {"volume": 14.77, "a": 3.155, "c": 13.7}, "vCPU_hours": 0.11, "longest_run": "Our DFT code, r²SCAN+D4 single point (8 atoms, 363 k-points, spin-polarised, light settings): 14 s on 4 vCPUs (AMD EPYC)"}, {"method": "r²SCAN+rVV10", "program": "our DFT code", "values": {"volume": 14.76, "a": 3.155, "c": 13.696}, "vCPU_hours": 0.16, "longest_run": "Our DFT code, r²SCAN+rVV10 single point (8 atoms, 1,024 k-points): 19 s on 4 vCPUs (AMD EPYC)"}, {"method": "SCAN", "program": "VASP 6.6.1", "values": {"volume": 14.73, "a": 3.159, "c": 13.636}}, {"method": "r²SCAN, at 300 K with vibrations", "program": "Our DFT code; the learned potential PET-OMAD; the learned potential PET-MAD; the learned potential PET-OMat", "structure_from": "r²SCAN", "calculation": "quasi-harmonic phonons", "notes": ["Learned potentials only chose its wavevectors and screened its stability."], "values": {"volume": 15.04}, "details": {"volume": "and 14.88 without them"}, "vCPU_hours": 4.5, "longest_run": "Our DFT code, r²SCAN single point (32 atoms, 64 k-points): 87 s on 16 vCPUs (AMD EPYC)"}], "hybrid functionals": [{"method": "B3LYP", "program": "our DFT code", "values": {"volume": 15.24, "a": 3.184, "c": 13.888}, "vCPU_hours": 2.8, "longest_run": "Our DFT code, B3LYP single point (8 atoms, 128 k-points, spin-polarised): 3.8 min on 16 vCPUs (Intel Xeon)"}, {"method": "HSE06", "program": "our DFT code", "values": {"volume": 14.71, "a": 3.141, "c": 13.769}, "vCPU_hours": 1.4, "longest_run": "Our DFT code, HSE06 relaxation (8 atoms, 128 k-points, 5 steps): 1.9 min on 16 vCPUs (AMD EPYC)"}, {"method": "HSE06+D3", "program": "our DFT code", "values": {"volume": 14.0, "a": 3.091, "c": 13.542}, "vCPU_hours": 2.2, "longest_run": "Our DFT code, HSE06+D3 relaxation (8 atoms, 128 k-points, 6 steps): 5.5 min on 16 vCPUs (AMD EPYC)"}, {"method": "HSEsol", "program": "our DFT code", "values": {"volume": 14.37, "a": 3.117, "c": 13.66}, "vCPU_hours": 1.0, "longest_run": "Our DFT code, HSEsol relaxation (8 atoms, 128 k-points, 5 steps): 79 s on 16 vCPUs (AMD EPYC)"}, {"method": "PBE0", "program": "our DFT code", "values": {"volume": 14.65, "a": 3.136, "c": 13.76}, "vCPU_hours": 1.9, "longest_run": "Our DFT code, PBE0 relaxation (8 atoms, 128 k-points, 5 steps): 2.9 min on 16 vCPUs (AMD EPYC)"}, {"method": "r²SCAN0", "program": "our DFT code", "values": {"volume": 14.59, "a": 3.133, "c": 13.73}, "vCPU_hours": 2.1, "longest_run": "Our DFT code, r²SCAN0 single point (8 atoms, 128 k-points, spin-polarised): 3.6 min on 16 vCPUs (AMD EPYC)"}, {"method": "r²SCANh", "program": "our DFT code", "values": {"volume": 14.78, "a": 3.148, "c": 13.781}, "vCPU_hours": 1.5, "longest_run": "Our DFT code, r²SCANh single point (8 atoms, 128 k-points, spin-polarised): 1.8 min on 16 vCPUs (AMD EPYC)"}]}, "without_a_value": [{"methods": ["revTPSS in VASP"], "why": "Our set-up doesn't run it."}, {"methods": ["AFQMC on the volume, on r²SCAN in our DFT code"], "why": "Our set-up doesn't run it: As it's set up here, AFQMC walks closed shells at one k-point, so it takes only an insulator without moments, and this crystal isn't one."}]}